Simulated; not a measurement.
{"formula": "Mn2RhIr6", "space_group": "C2/m", "property": "orbital make-up of the electronic states", "method": {"name": "r²SCAN, with Löwdin's projections of the states", "program": "our DFT code", "known_error": "In our tests on 61 crystals, our DFT code and VASP agreed within 0.05 eV on a centre and 1 point on a share nine times in ten, but another choice of orbitals often changes a share by 10 to 60% of itself, and typically moves a centre by 0.1 eV, or by 0.3 for an early metal's d and 0.7 for a metal's p."}, "notes": ["Our DFT code projects the states on free atoms' orbitals, made orthogonal by Löwdin's method, and our own script averages over energy, so counts and shares are approximate.", "A shell's centre is the mean energy of the middle 80% of its filled states, over all its element's atoms, and its marks are the means around their 10% and 90% points. Its count includes its share of the bonds, so a formally empty shell has one too.", "Energies are from the Fermi level, and states are counted down to −12 eV. A shell may have gaps between its marks, so its centre is a mean and needn't be a level. Weight in a distant band can pull a mark far out, and the centre too.", "Densities of states are of both spins, and are converged to about 5%, except beside narrow peaks and in dips. Those at the Fermi level are averaged over about 0.1 eV, so beside a steep edge they take in its tail.", "The rest of the states lies in shells that aren't named, such as most elements' outer s, or in no orbital, as between the atoms. Most metals' empty p shells aren't projected on, so their neighbours' counts and shares take in part of that weight.", "These states are calculated without spin–orbit coupling, which would split Ir 5d.", "The remaining notes are on the crystal's structure and ground state.", "r²SCAN can give a metal moments that are too large, or that the real one lacks, and can choose the wrong order."], "values": {"filled_shells": {"Mn 3d": {"electrons_per_atom": 5.6, "centre_eV": -2.95, "lower_mark_eV": -5.3, "upper_mark_eV": -0.9}, "Rh 4d": {"electrons_per_atom": 8.2, "centre_eV": -3.09, "lower_mark_eV": -5.7, "upper_mark_eV": -0.8}, "Ir 5d": {"electrons_per_atom": 7.9, "centre_eV": -3.68, "lower_mark_eV": -6.4, "upper_mark_eV": -0.8}}, "states_at_the_fermi_level_per_eV_per_atom": 0.88, "mean_states_per_eV_per_atom_in_ranges_from_the_fermi_level": {"−1.5 to 0 eV": 1.0, "−0.3 to 0 eV": 0.94, "0 to 0.3 eV": 0.82, "0 to 1.5 eV": 0.79}, "shares_at_the_fermi_level_percent": {"Ir 5d": 67, "Rh 4d": 13, "Mn 3d": 13, "the rest": 7}, "states_at_the_fermi_level_per_eV_per_atom_of_its_element": {"Mn 3d": 0.5, "Rh 4d": 1.02, "Ir 5d": 0.89}}, "structure": {"cell": {"a": 11.518, "b": 3.802, "c": 6.067, "beta": 108.76}, "sites": [["Mn", "4i", 0.4446, 0, 0.6712], ["Rh", "2a", 0, 0, 0], ["Ir", "4i", 0.1097, 0, 0.6592], ["Ir", "4i", 0.2229, 0, 0.3295], ["Ir", "4i", 0.3319, 0, 0.003]], "relaxed_in": "r²SCAN", "starting_structure": "a calculated one from the Alexandria database"}, "ground_state": {"method": "r²SCAN", "program": "our DFT code", "energy_above_hull_meV_per_atom": 27, "magnetic_order": "antiferromagnetic"}, "notes_on_the_results": {"notes": ["Within 1.5 eV of the Fermi level the density of states, per eV and atom and averaged over about 0.1 eV, is highest (1.23) at −1.35 eV. Within 1.5 eV of the Fermi level it is lowest (0.63) at the upper end of that range."]}, "run_times": {"this_property": ["Our DFT code, r²SCAN single point with density of states (18 atoms, 10×10×10 k-mesh, 18×18×18 k-mesh for the density of states, spin-polarised): 15 min on 16 vCPUs (AMD EPYC)."]}}